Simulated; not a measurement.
{"formula": "BaAc2Mn2O7", "space_group": "I4/mmm", "property": "relaxed structure and formation energy", "method": {"name": "r²SCAN+U (U = 1.7 eV on Mn)", "program": "dft", "known_error": "On oxides and halides with a U in our tests, it missed measured formation enthalpies by 0.03 eV per atom and volumes by 1% on average."}, "notes": ["A learned potential took the relaxation's first steps, and DFT finished it. No distortion of lower symmetry was looked for, except any that an order of spins or orbitals brings, so the crystal may be unstable against one.", "The values with spin–orbit coupling rest on a further run, with no atom moved and the spins started along c. All the others leave it out.", "The hull is built from a list of measured and predicted phases of these elements, in the same method. Most of those were relaxed by a learned potential and then loosely by DFT, which in a few left the potential's cell as it was.", "The energies of the metals with a U, and of O₂, F₂ and Cl₂, each have a shift that is fitted to measured formation enthalpies.", "The states at the Fermi level are averaged over about 0.1 eV.", "A label such as O1 counts that element's sites, in the structure's order.", "The formation energy is relative to bcc Ba, Mn's fitted energy, fcc Ac and O₂'s fitted energy.", "Our list of phases has no other structure of this formula, so none was compared.", "Actinium has no stable isotope, so this crystal is radioactive.", "r²SCAN+U can choose the wrong magnetic order, or give one to a crystal that really has none."], "caution": "Some of these results are doubtful; see the notes after them.", "structure": {"cell": {"a": 3.973, "c": 21.353}, "sites": [["Ba", "2a", 0, 0, 0], ["Mn", "4e", 0, 0, 0.406], ["Ac", "4e", 0, 0, 0.1801], ["O", "2b", 0, 0, 0.5], ["O", "4e", 0, 0, 0.2984], ["O", "8g", 0, 0.5, 0.1015]], "relaxed_in": "r²SCAN+U (U = 1.7 eV on Mn)", "before_relaxation": {"source": "a guess, made by putting other elements into another crystal's structure, and relaxing or resizing it with learned potentials", "space_group": "I4/mmm", "cell": {"a": 3.967, "c": 21.18}, "sites": [["Ba", "2a", 0, 0, 0], ["Mn", "4e", 0, 0, 0.4064], ["Ac", "4e", 0, 0, 0.1799], ["O", "2b", 0, 0, 0.5], ["O", "4e", 0, 0, 0.2993], ["O", "8g", 0, 0.5, 0.1008]]}}, "values": {"formation_energy_eV_per_atom": -2.997, "energy_above_hull_meV_per_atom": 1, "band_gap_eV": 0.0, "states_at_fermi_level_per_eV_per_atom": 0.08, "unenhanced_sommerfeld_coefficient_mJ_per_K2_per_mol_of_atoms": 0.2, "density_g_per_cm3": 8.01, "volume_Å3_per_atom": 14.04, "magnetic_order": "ferromagnetic", "kind_of_order_is_decided_in_this_method": false, "net_moment_μB_per_formula_unit": 8.0, "formation_energy_with_spin_orbit_eV_per_atom": -2.995, "band_gap_with_spin_orbit_eV": 0.0, "states_at_fermi_level_with_spin_orbit_per_eV_per_atom": 0.08, "dimensions_of_bonding": 3, "is_polar": false, "nearest_neighbours_Å": {"Mn–O": 1.99, "Ac–O": 2.53, "Ba–O": 2.81}, "neighbours": {"Ba": "12 O (4 at 2.81 and 8 at 2.94 Å) [BaO₁₂ cuboctahedron]", "Mn": "6 O (4 at 1.99, 1 at 2.01 and 1 at 2.30 Å) [MnO₆ octahedron, uneven bonds, angles 85 to 95°]", "Ac": "9 O (1 at 2.53, 4 at 2.60 and 4 at 2.85 Å)", "O1": "2 Mn at 2.01 Å (180° apart) and 4 Ba at 2.81 Å", "O2": "1 Mn at 2.30 Å and 5 Ac (1 at 2.53 and 4 at 2.85 Å)", "O3": "2 Mn at 1.99 Å (171° apart), 2 Ac at 2.60 Å and 2 Ba at 2.94 Å"}, "shortest_distances_of_other_pairs_Å": {"Mn–Ac": 3.36, "Ba–Mn": 3.45, "Ba–Ac": 3.85, "Ba–Ba": 3.97, "Mn–Mn": 3.97, "Ac–Ac": 3.97}, "lowest_mixture_of_other_formulas": [{"formula": "AcMnO3", "space_group": "R-3c", "share_of_atoms": 0.625, "formation_energy_eV_per_atom": -3.02, "structure_is_by_analogy": true}, {"formula": "Ba4Mn2O7", "space_group": "Cmce", "share_of_atoms": 0.271, "formation_energy_eV_per_atom": -2.684, "structure_is_by_analogy": true}, {"formula": "Ac2O3", "space_group": "P-3m1", "share_of_atoms": 0.104, "formation_energy_eV_per_atom": -3.688, "structure_is_from": "the Materials Project"}], "energy_above_that_mixture_meV_per_atom": 1}, "notes_on_the_results": {"notes": ["Through its 12 O, Ba shares faces with 4 Ba, 8 Mn and 2 Ac, and corners with 4 Ba and 8 Ac. Through its 6 O, Mn shares faces with 4 Ba and 4 Ac, and corners with 5 Mn (Mn–O–Mn 171 to 180°) and 1 Ac. Through its 9 O, Ac shares faces with 1 Ba, 4 Mn and 4 Ac, edges with 4 Ac, and corners with 4 Ba, 1 Mn and 4 Ac.", "The relaxed crystal is itself among the listed phases, one built by analogy with a form of BaNd₂Mn₂O₇.", "The magnetic order is undecided, since the lowest states are too close to rank with confidence.", "The Mn ions lie on a symmetry axis and, by a rough count from the net moment, may have their d level partly filled, and no run started from a Jahn–Teller distortion that alternates from ion to ion. So r²SCAN+U could have missed a gap that needs such a distortion, or an order of the orbitals or charges.", "Occupations of the d shells' natural orbitals, out of 1 for each spin, with U = 1.7 eV on Mn: Mn, majority 1.00, 0.99 × 2, 0.83, 0.71 and minority 0.19, 0.16, 0.08, 0.07 × 2.", "The electrons with a U may settle in several states, and this is the lowest that a search found in this cell.", "The crystal comes out as a metal with its U, which suits insulators: a U favours moments, and an order of charges or orbitals that would open a gap can be missed."]}, "run_times": {"relaxation_and_ground_state": ["The learned potential PET-OMat, first guess at the structure, which DFT may not use (12 atoms): 12 s on 4 vCPUs (AMD EPYC).", "r²SCAN+U single point, 10 runs (spin-polarised): from 14 s (12 atoms, 64 k-points) to 67 s (12 atoms, 100 k-points, light settings) on 4 vCPUs, summing to 7.1 min.", "r²SCAN+U single point, 8 runs (spin-polarised): from 14 s (12 atoms, 675 k-points) to 1.8 min (24 atoms, 128 k-points) on 16 vCPUs, summing to 6.4 min.", "r²SCAN+U search for the lowest filling of the orbitals, 2 runs (12 atoms, 25 k-points, spin-polarised, light settings): 12 to 29 s each on 4 vCPUs (Intel Xeon).", "r²SCAN+U relaxation, 5 runs (spin-polarised): from 94 s (12 atoms, 256 k-points, 7 steps) to 7.6 min (24 atoms, 392 k-points, 5 steps) on 16 vCPUs, summing to 16 min.", "r²SCAN+U single point with band energies, 2 runs (12 atoms, 784 k-points, spin-polarised): 67 s (bands at 7 k-points) and 76 s (bands at 119 k-points) on 16 vCPUs (Intel Xeon).", "r²SCAN+U single point with density of states (12 atoms, 144 k-points, 1,152-point k-mesh for the density of states, spin-polarised): 50 s on 16 vCPUs (Intel Xeon).", "r²SCAN+U+SOC single point with density of states (12 atoms, 144 k-points, 1,152-point k-mesh for the density of states): 3.7 min on 16 vCPUs (Intel Xeon).", "Together these used 8.3 vCPU-hours."]}}